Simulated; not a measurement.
{"material": "amorphous SiO₂/largely crystalline HfO₂ with an oxide layer of 50% Nb and 50% Zr", "family": "dipole layers between amorphous silica and largely crystalline hafnia", "design": {"dopant": "Nb", "codopant": "Zr", "share": 50}, "added_cations_1e14_per_cm2": {"Nb": 3.63, "Zr": 3.63}, "method": "Learned potentials made this structure. NEP89 quenched the two films, and PET-MAD relaxed them, and then, with every mass set to 25 u, melted the middle of the stack at 5000 K, held it at 3200 K for 4.5 ps, cooled it to 1400 K in 9 ps and then to 100 K, and relaxed it. r²SCAN at 500 eV (PAW, Γ point, dipole correction) then relaxed it for up to 12 steps, towards 0.12 eV/Å. Atoms tagged 0 stayed where the potentials put them, and those tagged 2 moved as one body. The undoped stacks' and crystalline oxides' values were calculated beforehand in the DFT code, with the same PAW files. A threshold shift is the vacuum step of a blank, which is the same stack with a layer of HfO₂, less this stack's.", "check_against_measurements": "This method missed its check: for six elements, differences between mean shifts were 0.32 V off, where 0.25 was allowed and predicting no change gives 0.44. That supports a large change's direction, and not its size. The other quantities are unchecked. No measured shift was compared for Nb. No measured shift was compared for Zr.", "limits": "There is no silicon channel, gate metal or fixed charge, and the layer was put at the interface by hand. The potentials have no explicit long-range electrostatics. PET-MAD's energies favour large dipoles more than r²SCAN's do, so it probably exaggerates differences between layers. The slab's free faces can set its gap. The melt's height is fixed by an assumed volume for each oxide, which the added thickness mostly repeats.", "note": "This is one small glass. Its step scatters from glass to glass by 0.6 to 1.2 V, depending on the layer, so only the mean of many is a prediction. A state's shares are as the DFT code divides it among the atoms, and another division would give other shares.", "zero_of_the_shifts": "The blank only adds HfO₂ to HfO₂, which should shift nothing, yet its vacuum step lies 0.26 ± 0.05 V from that of the stack with no layer, for an unknown cause. So the zero of these shifts is unsure by about that much, and those from the blank were mostly more negative than the measured ones. This layer's mean shift is negative from the blank and positive from the stack with no layer, so the calculation doesn't show which way it moves a threshold.", "threshold_shift_of_all_cells_V": {"mean": -0.132, "standard_error": 0.067, "cells": 126, "mean_from_the_stack_with_no_layer": 0.133}, "r2SCAN": {"vacuum_step_hafnia_less_silica_eV": -1.195, "slab_gap_eV": 3.549, "highest_filled_state_shares": {"Si": 0.0, "O": 0.95, "Hf": 0.05, "Zr": 0.0, "Nb": 0.0}, "lowest_empty_state_shares": {"Si": 0.0, "O": 0.34, "Hf": 0.06, "Zr": 0.04, "Nb": 0.57}, "threshold_shift_V": -0.046, "largest_force_left_eV_per_angstrom": 0.082, "dopants": {"Nb": {"effective_coordination_number": 4.28, "oxygen_bond_angstrom": 1.892, "share_of_its_oxygens_on_Si": 0.17, "share_of_its_oxygens_on_Hf": 0.56}, "Zr": {"effective_coordination_number": 5.15, "oxygen_bond_angstrom": 2.064, "share_of_its_oxygens_on_Si": 0.24, "share_of_its_oxygens_on_Hf": 0.48}}, "Si_O_Si_bridges": 40, "oxygens_on_one_Si": 16, "O_O_bonds": 0}, "structure_from_the_learned_potentials": {"cell_angstrom": [10.5, 10.5, 30.0], "elements": "Si Si O O O O Si Si O Si Si Si O O Si O O O O O Si Si Si O Si Si O O Si Si O Si O O O O O Si Si O O O O O O O O O O O Si O Si O O O Si O O O Si O O O O O O O O Si Si O O O O O Hf Hf Hf O O O Hf O O O O O Hf O Hf O Hf O O O O Hf O O Hf O Hf Hf Hf O O Hf Hf O Hf O O O O O Hf O O O O O Hf Hf Hf O Hf O Hf O O O O O O Hf O O O O O Hf O Hf O Zr Nb Nb Zr O Nb O O O O O O Nb O O O O Zr O Zr O O O O O", "tags": "11101110100010000010101010011111000100001110011001001010010111100110010111211111121212222121212112221222111211222212111221212112221111222222112111111111111111111111111111", "positions_angstrom": [[4.011, 1.163, 12.954], [8.092, 1.145, 9.413], [1.727, 5.561, 9.633], [2.651, 1.291, 7.421], [4.207, 9.983, 15.864], [0.332, 1.486, 12.321], [2.834, 7.706, 11.12], [8.625, 1.405, 6.312], [9.083, 7.734, 12.341], [2.862, 2.906, 7.352], [1.826, 6.92, 8.704], [10.411, 3.842, 6.262], [4.084, 6.672, 10.888], [6.499, 3.457, 7.585], [7.624, 4.631, 7.629], [4.256, 3.054, 6.43], [7.015, 5.874, 6.805], [8.949, 10.359, 5.889], [7.994, 10.216, 11.778], [7.37, 8.236, 5.763], [0.546, 1.521, 10.731], [3.783, 0.12, 7.459], [2.22, 4.084, 10.024], [3.461, 9.398, 6.427], [7.767, 8.634, 11.893], [7.291, 8.768, 8.97], [8.755, 1.414, 7.955], [5.148, 0.09, 13.317], [1.419, 6.522, 13.696], [7.284, 4.058, 10.433], [7.106, 5.769, 16.846], [4.232, 5.872, 14.446], [2.096, 7.242, 5.558], [6.136, 8.044, 8.079], [7.091, 1.838, 5.825], [1.97, 7.141, 12.32], [9.135, 4.276, 7.175], [0.604, 6.722, 6.046], [6.324, 7.329, 6.616], [3.176, 3.6, 8.81], [4.876, 4.8, 15.512], [4.565, 2.659, 13.376], [7.329, 2.439, 10.09], [7.843, 4.937, 9.193], [9.776, 2.42, 5.68], [7.398, 8.048, 10.401], [1.823, 8.029, 9.854], [1.421, 3.504, 6.845], [3.222, 7.095, 7.881], [8.227, 4.536, 11.658], [3.409, 7.758, 6.403], [8.639, 8.682, 8.01], [4.487, 5.192, 11.464], [4.869, 7.239, 5.894], [3.748, 1.158, 11.326], [10.0, 7.893, 5.781], [8.78, 8.806, 6.362], [1.587, 0.411, 10.157], [7.026, 10.352, 9.217], [3.389, 9.19, 11.393], [8.204, 5.601, 15.746], [2.631, 5.687, 14.381], [1.021, 3.012, 10.243], [5.224, 0.85, 7.234], [3.758, 9.966, 8.92], [0.197, 5.504, 13.353], [3.174, 4.247, 11.332], [0.204, 5.249, 5.425], [0.657, 6.54, 7.663], [3.136, 10.454, 10.39], [5.748, 2.313, 6.713], [9.497, 1.138, 10.288], [3.632, 4.355, 18.393], [6.379, 2.547, 20.877], [7.937, 2.458, 24.57], [9.679, 9.81, 19.265], [8.838, 5.871, 12.973], [4.841, 4.176, 20.42], [6.51, 7.612, 20.207], [0.471, 10.306, 16.019], [2.739, 0.913, 13.952], [2.687, 5.963, 24.563], [5.6, 0.664, 16.918], [10.379, 2.461, 24.512], [7.254, 2.376, 13.169], [7.939, 5.957, 24.565], [2.68, 9.462, 24.567], [10.332, 7.714, 22.556], [9.083, 7.71, 24.142], [7.598, 4.774, 14.416], [6.496, 9.458, 23.042], [1.197, 2.476, 20.883], [9.084, 0.707, 24.144], [6.072, 4.222, 18.77], [7.61, 4.204, 22.753], [8.963, 10.235, 14.144], [0.776, 7.655, 18.68], [3.831, 0.709, 24.143], [5.083, 0.708, 22.558], [7.612, 0.706, 22.756], [2.456, 2.553, 18.52], [5.083, 7.707, 22.556], [3.831, 7.711, 24.14], [3.833, 4.21, 24.144], [0.112, 0.778, 20.417], [6.292, 9.529, 20.886], [0.712, 6.007, 20.777], [1.247, 5.963, 23.036], [5.629, 9.097, 14.487], [8.403, 7.531, 20.017], [6.497, 5.957, 23.041], [7.611, 7.709, 22.754], [5.083, 4.208, 22.559], [10.334, 0.709, 22.557], [0.928, 9.464, 20.998], [10.38, 5.962, 24.51], [10.353, 4.08, 20.436], [3.401, 6.676, 17.423], [8.761, 4.63, 19.517], [2.361, 7.713, 22.748], [2.362, 0.712, 22.751], [4.763, 10.104, 18.647], [6.496, 2.455, 23.042], [7.723, 2.986, 19.124], [1.244, 9.462, 23.037], [9.176, 2.212, 20.328], [5.406, 0.797, 20.272], [10.375, 9.462, 24.512], [1.248, 2.461, 23.039], [2.686, 2.462, 24.568], [6.188, 5.814, 20.942], [3.677, 1.653, 17.144], [4.933, 5.337, 13.044], [3.906, 2.222, 20.002], [5.122, 9.458, 24.51], [9.084, 4.206, 24.14], [5.128, 2.458, 24.516], [5.129, 5.962, 24.516], [7.932, 9.458, 24.575], [2.362, 4.211, 22.753], [3.396, 5.504, 20.633], [5.199, 5.501, 17.434], [10.334, 4.207, 22.554], [10.265, 7.859, 20.428], [0.943, 7.77, 14.59], [9.744, 8.71, 14.992], [3.806, 8.486, 18.148], [0.333, 9.405, 17.803], [8.922, 1.159, 12.865], [6.683, 8.207, 13.01], [6.12, 3.279, 14.242], [6.179, 2.296, 15.77], [4.681, 7.349, 14.849], [6.724, 9.841, 15.954], [1.116, 4.182, 18.824], [1.362, 2.487, 16.54], [3.161, 8.0, 19.701], [10.054, 3.002, 16.224], [8.635, 6.914, 14.877], [8.854, 2.424, 17.502], [2.301, 9.369, 17.369], [1.2, 0.873, 18.694], [2.418, 0.567, 15.871], [5.607, 7.365, 18.436], [2.28, 5.935, 19.113], [9.479, 8.489, 16.938], [9.553, 2.38, 14.643], [5.746, 4.504, 10.738], [6.554, 1.292, 18.643], [9.58, 4.858, 16.22]]}, "structure_after_r2SCAN": {"cell_angstrom": [10.5, 10.5, 30.0], "elements": "Si Si O O O O Si Si O Si Si Si O O Si O O O O O Si Si Si O Si Si O O Si Si O Si O O O O O Si Si O O O O O O O O O O O Si O Si O O O Si O O O Si O O O O O O O O Si Si O O O O O Hf Hf Hf O O O Hf O O O O O Hf O Hf O Hf O O O O Hf O O Hf O Hf Hf Hf O O Hf Hf O Hf O O O O O Hf O O O O O Hf Hf Hf O Hf O Hf O O O O O O Hf O O O O O Hf O Hf O Zr Nb Nb Zr O Nb O O O O O O Nb O O O O Zr O Zr O O O O O", "tags": "11101110100010000010101010011111000100001110011001001010010111100110010111211111121212222121212112221222111211222212111221212112221111222222112111111111111111111111111111", "positions_angstrom": [[4.084, 0.924, 13.032], [8.105, 1.13, 9.408], [1.73, 5.539, 9.621], [2.651, 1.291, 7.421], [4.352, 9.683, 15.862], [0.376, 1.412, 12.313], [2.845, 7.617, 11.148], [8.625, 1.405, 6.312], [9.137, 7.423, 12.258], [2.862, 2.906, 7.352], [1.826, 6.92, 8.704], [10.411, 3.842, 6.262], [4.106, 6.601, 10.906], [6.499, 3.457, 7.585], [7.624, 4.631, 7.629], [4.256, 3.054, 6.43], [7.015, 5.874, 6.805], [8.949, 10.359, 5.889], [8.181, 9.972, 11.847], [7.37, 8.236, 5.763], [0.549, 1.486, 10.719], [3.783, 0.12, 7.459], [2.208, 4.061, 10.026], [3.461, 9.398, 6.427], [7.863, 8.4, 11.88], [7.291, 8.768, 8.97], [8.755, 1.414, 7.955], [5.212, -0.183, 13.33], [1.508, 6.263, 13.701], [7.266, 4.015, 10.402], [7.247, 5.332, 16.909], [4.335, 5.598, 14.486], [2.096, 7.242, 5.558], [6.136, 8.044, 8.079], [7.091, 1.838, 5.825], [2.042, 7.026, 12.386], [9.135, 4.276, 7.175], [0.604, 6.722, 6.046], [6.324, 7.329, 6.616], [3.176, 3.6, 8.81], [4.994, 4.492, 15.524], [4.682, 2.401, 13.496], [7.319, 2.41, 10.05], [7.843, 4.937, 9.193], [9.776, 2.42, 5.68], [7.417, 7.985, 10.362], [1.813, 7.976, 9.9], [1.421, 3.504, 6.845], [3.222, 7.095, 7.881], [8.177, 4.386, 11.68], [3.409, 7.758, 6.403], [8.639, 8.682, 8.01], [4.497, 5.109, 11.467], [4.869, 7.239, 5.894], [3.786, 1.037, 11.414], [10.0, 7.893, 5.781], [8.78, 8.806, 6.362], [1.618, 0.395, 10.158], [7.026, 10.352, 9.217], [3.38, 9.111, 11.399], [8.345, 5.236, 15.792], [2.726, 5.445, 14.402], [1.006, 2.987, 10.239], [5.224, 0.85, 7.234], [3.758, 9.966, 8.92], [0.302, 5.25, 13.288], [3.16, 4.193, 11.338], [0.204, 5.249, 5.425], [0.657, 6.54, 7.663], [3.149, 10.395, 10.416], [5.748, 2.313, 6.713], [9.511, 1.084, 10.268], [3.801, 3.842, 18.523], [6.587, 2.013, 20.995], [8.132, 1.912, 24.703], [9.887, 9.271, 19.423], [8.92, 5.626, 13.0], [5.043, 3.657, 20.546], [6.69, 7.073, 20.364], [0.636, 9.858, 16.195], [2.831, 0.652, 14.059], [2.882, 5.416, 24.696], [5.752, 0.246, 17.007], [10.573, 1.915, 24.646], [7.375, 2.025, 13.304], [8.134, 5.41, 24.698], [2.875, 8.916, 24.7], [10.527, 7.167, 22.689], [9.278, 7.164, 24.275], [7.715, 4.427, 14.47], [6.691, 8.912, 23.175], [1.404, 1.941, 20.998], [9.279, 0.161, 24.278], [6.253, 3.724, 18.871], [7.804, 3.658, 22.886], [9.186, 9.912, 14.227], [0.994, 7.132, 18.816], [4.025, 0.163, 24.276], [5.278, 0.162, 22.691], [7.807, 0.159, 22.89], [2.626, 2.048, 18.7], [5.278, 7.161, 22.689], [4.026, 7.164, 24.273], [4.028, 3.664, 24.277], [0.308, 0.24, 20.555], [6.477, 9.002, 21.01], [0.911, 5.474, 20.909], [1.442, 5.416, 23.17], [5.726, 8.808, 14.488], [8.584, 7.026, 20.178], [6.692, 5.41, 23.174], [7.806, 7.163, 22.888], [5.278, 3.662, 22.692], [10.529, 0.163, 22.69], [1.133, 8.926, 21.136], [10.574, 5.416, 24.643], [10.532, 3.547, 20.578], [3.581, 6.173, 17.565], [8.937, 4.129, 19.695], [2.556, 7.167, 22.881], [2.557, 0.166, 22.884], [4.985, 9.582, 18.714], [6.691, 1.909, 23.176], [7.907, 2.496, 19.254], [1.439, 8.916, 23.17], [9.38, 1.679, 20.416], [5.617, 0.269, 20.367], [10.57, 8.916, 24.645], [1.442, 1.915, 23.172], [2.88, 1.916, 24.701], [6.393, 5.262, 21.079], [3.824, 1.179, 17.312], [4.976, 5.174, 13.033], [4.115, 1.695, 20.137], [5.316, 8.912, 24.643], [9.279, 3.66, 24.273], [5.322, 1.912, 24.649], [5.324, 5.416, 24.649], [8.127, 8.912, 24.708], [2.556, 3.665, 22.886], [3.595, 4.984, 20.764], [5.371, 5.012, 17.537], [10.528, 3.661, 22.687], [10.458, 7.332, 20.559], [0.988, 7.432, 14.676], [9.844, 8.392, 15.172], [3.976, 7.971, 18.303], [0.555, 8.902, 17.95], [9.063, 0.875, 12.983], [6.782, 7.962, 13.0], [6.247, 2.936, 14.385], [6.274, 1.959, 15.923], [4.812, 7.059, 14.929], [6.878, 9.489, 15.951], [1.275, 3.672, 18.958], [1.52, 2.054, 16.698], [3.357, 7.516, 19.87], [10.236, 2.65, 16.356], [8.733, 6.583, 14.939], [9.027, 2.041, 17.601], [2.516, 8.864, 17.454], [1.399, 0.333, 18.829], [2.56, 0.184, 15.97], [5.777, 6.825, 18.597], [2.46, 5.407, 19.256], [9.658, 8.029, 17.117], [9.724, 2.01, 14.792], [5.723, 4.442, 10.674], [6.74, 0.805, 18.735], [9.73, 4.505, 16.26]]}, "run_times": ["melt and quench of 2 cells with the learned potential PET-MAD, 64 runs (170 atoms): 2,002 to 7,638 s each on 4 vCPUs (AMD EPYC, Intel Xeon).", "r²SCAN relaxation, 128 runs (170 atoms): 120 to 1,322 s each on 16 vCPUs (AMD EPYC, Intel Xeon).", "HSE06 single point, 4 runs (170 atoms): 693 to 792 s each on 16 vCPUs (AMD EPYC)."]}